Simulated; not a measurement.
{"formula": "Si3N4", "space_group": "Fd-3m", "property": "the gap in a hybrid that is tuned to an exact condition in this crystal", "method": {"name": "an optimally tuned hybrid, starting from the crystal as relaxed in r²SCAN", "program": "Our DFT code; Quantum ESPRESSO 7.5 and the patched development version 8.0dev_s227 for the tuning; Wannier90 4.0.3", "run_in": "an optimally tuned hybrid", "in_general": "It is a PBE-based variant of Wing et al.'s hybrid (arXiv:2012.03278). Exact exchange has a share 1/ε∞ at long range. At short range it is tuned until removing an electron from a valence Wannier function costs its level's depth. Elements beyond Ni bring spin–orbit coupling. On 16 simple solids' measured cells, ours missed measured gaps by 0.13 eV on average, 0.4 at worst, allowing for omitted zero-point motion. Quantum ESPRESSO gives the energies, Wannier90 the function, pydefect the images' term and our DFT code the bands. Our own scripts find the share and the function's level and spread, and take spin–orbit coupling and off-mesh edges from a simpler hybrid.", "caveats": ["With r²SCAN's permittivity in place of a hybrid's, this version's gaps lay 0.1 eV under the published method's on average in 16 solids, and 0.3 eV under at most."]}, "notes": ["The crystal as relaxed in r²SCAN was calculated, with no atom moved, in a hybrid based on PBE whose share of exact exchange changes smoothly with the distance between electrons, from one value to another, and is half-way at 1.3 Å. That distance, set by a range parameter of 0.2 per bohr, is held fixed. Quantum ESPRESSO and Wannier90 tuned the share, and our DFT code gave the bands.", "The share at short range was tuned on a Wannier function of the topmost isolated valence bands (12 per formula unit), the one whose mean level was highest in a first trial. Its centre is at N, and its spread is 1.26 Å²."], "values": {"band_gap_by_the_optimally_tuned_hybrid_in_eV": 5.41, "excess_of_the_least_direct_gap_over_the_band_gap_by_the_optimally_tuned_hybrid_in_eV": 0.04, "tuned_share_of_exact_exchange_at_short_range_in_%": 28, "spread_of_the_Wannier_function_that_it's_tuned_on_in_Å²": 1.26}, "structure": {"origin_choice": 2, "cell": {"a": 7.73}, "sites": [["Si", "8a", 0.125, 0.125, 0.125], ["Si", "16d", 0.5, 0.5, 0.5], ["N", "32e", 0.2574, 0.2574, 0.2574]], "relaxed_in": "r²SCAN", "starting_structure": "a calculated one from the Open Quantum Materials Database"}, "notes_on_the_results": {"notes": ["At long range the share is 20.4%, the inverse of the electronic permittivity, which by perturbation theory in r²SCAN is 4.90.", "In exact theory, taking an electron out of the highest filled level costs just that level's depth. A solid's bands are too spread out to show whether a hybrid obeys this, so it is asked of the function. In a cell of 84 atoms, with 0.48 eV added for the hole's periodic images, taking the electron out cost within 0.01 eV of the depth at a share of 28%, and 0.13 eV less than the depth at a share of 32%. A straight line through those gives the tuned share, 28.0%. An error of a tenth in the images' term would move that by 1.4 points.", "Band gap in the tuned hybrid, without spin–orbit coupling: 5.41 eV, indirect, from a point near k = (0.29, 0.29, 0) to Γ. The least direct gap is 5.44 eV, at Γ. Here k is in the reciprocal axes of the conventional cell."]}, "run_times": {"this_calculation": ["Our DFT code, r²SCAN DFPT permittivity and Born charges with their ground state (14 atoms, 5×5×5 k-mesh, 5×5×5 k-mesh for the density and further k-points of its own for the field's response): 9 s on 4 vCPUs (AMD EPYC).", "pydefect, image-charge correction: 1 s on 4 vCPUs (AMD EPYC).", "Our DFT code, PBE0 single point with band energies (14 atoms, 4×4×4 k-mesh, bands at 1 k-point): 7 s on 16 vCPUs (AMD EPYC).", "Our DFT code, range-separated hybrid single point (14 atoms, 4×4×4 k-mesh): 5 s on 16 vCPUs (AMD EPYC)."]}}